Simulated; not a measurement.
{"formula": "Au3Ga2Sn", "space_group": "Pmma", "property": "Mössbauer parameters", "of": {"nucleus": "197Au"}, "method": {"name": "r²SCAN", "program": "dft", "known_error": "Those of linear gold(I) were 11 to 38% too small, and those of square-planar gold(III) up to 1.9 mm/s off, most of all where the measured one is near zero."}, "notes": ["Spin–orbit coupling is left out, which can move the gradients at and beside Au and Sn. In our tests it moved some heavy elements' by next to nothing, and Bi's in Bi₂Se₃ by over half.", "Where the asymmetry is near 1, the signs and Vzz's axis say little.", "The line was fitted to shifts from −1.47 to +2.45 mm/s, so one outside that range may be further off."], "values": {"sites": {"Au1": {"isomer_shift_mm_per_s": null, "quadrupole_splitting_mm_per_s": 2.64, "Vzz_1e21_V_per_m2": 22.3, "asymmetry": 0.87, "Vzz_axis": "along c"}, "Au2": {"isomer_shift_mm_per_s": null, "quadrupole_splitting_mm_per_s": 2.82, "Vzz_1e21_V_per_m2": 23.3, "asymmetry": 0.95, "Vzz_axis": "along c"}}}, "structure": {"cell": {"a": 5.606, "b": 4.236, "c": 10.34}, "sites": [["Au", "2a", 0, 0, 0], ["Au", "4j", 0.002, 0.5, 0.2962], ["Ga", "2e", 0.25, 0, 0.2264], ["Ga", "2f", 0.25, 0.5, 0.9229], ["Sn", "2e", 0.25, 0, 0.5749]], "relaxed_in": "r²SCAN", "starting_structure": "a calculated one from the Alexandria database"}, "ground_state": {"method": "r²SCAN", "program": "dft", "energy_above_hull_meV_per_atom": 77, "magnetic_order": "none"}, "notes_on_the_results": {"notes": ["The parameters are for atoms at rest. Velocities are for the γ ray of 77.3 keV. The splitting has the sign of eQVzz, for the ground level's tabulated quadrupole moment Q of +547 mb (Stone, IAEA, INDC(NDS)-0833, 2021). A site's number counts its element's sites in the structure's order.", "At Au1 the isomer shift comes out as +2.92 mm/s.", "At Au2 the isomer shift comes out as +3.05 mm/s.", "By Löwdin's projections in the DFT code, Au1's d orbitals hold 9.58 electrons, and dxy + dx²−y² − (dxz + dyz)/2 − dz² is −0.04, with z along the axis of Vzz; Au2's d orbitals hold 9.62 electrons, and dxy + dx²−y² − (dxz + dyz)/2 − dz² is −0.06, with z along the axis of Vzz. These counts move charge from anions to cations, so they compare only between sites with like neighbours, and to about 0.03 electron. A positive imbalance makes Vzz more positive, but uneven p orbitals, which aren't counted, often outweigh it.", "The isomer shift is against a source in Pt, from the density at the nucleus by a straight line that is fitted to the measured shifts of 12 sites. It misses those by nearly a fifth of their range, so the shift isn't given as a value."]}, "run_times": {"this_property": ["r²SCAN single point with electric field gradients (12 atoms, 792 k-points): 53 s on 4 vCPUs (Intel Xeon).", "r²SCAN single point with electric field gradients on a coarser k-mesh as a check (12 atoms, 378 k-points): 49 s on 4 vCPUs (Intel Xeon).", "r²SCAN single point (12 atoms, 378 k-points): 26 s on 16 vCPUs (Intel Xeon).", "Together these used 14 vCPU-minutes."]}}